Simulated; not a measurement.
{"formula": "Cd(H2PO4)2·2H2O", "space_group": "P2_1/c", "property": "orbital make-up of the electronic states", "method": {"name": "r²SCAN+rVV10, with Löwdin's projections of the states", "program": "our DFT code", "known_error": "In our tests on 61 crystals, our DFT code and VASP agreed within 0.05 eV on a centre and 1 point on a share nine times in ten, but another choice of orbitals often changes a share by 10 to 60% of itself, and typically moves a centre by 0.1 eV, or by 0.3 for an early metal's d and 0.7 for a metal's p."}, "notes": ["Our DFT code projects the states on free atoms' orbitals, made orthogonal by Löwdin's method, and our own script averages over energy, so counts and shares are approximate.", "A shell's centre is the mean energy of the middle 80% of its filled states, over all its element's atoms, and its marks are the means around their 10% and 90% points. Its count includes its share of the bonds, so a formally empty shell has one too.", "What a shell has below the lowest energy that is counted, as in the 2s bands of N, O and F, is left out, so its count can be short.", "In our tests against measurement (in arXiv:1505.05245 and arXiv:2007.11150), r²SCAN put the d states of Zn and Cd 1.6 to 3.2 eV too high.", "Energies are from the valence-band top, and states are counted down to −12 eV, or −17 for Cd 4d. A shell may have gaps between its marks, so its centre is a mean and needn't be a level. Weight in a distant band can pull a mark far out, and the centre too.", "The shares of the highest filled and the lowest empty state are means over any states that are degenerate with them. Those within 0.3 eV can differ, since a flatter band nearby can outweigh that state.", "The remaining notes are on the crystal's structure and ground state.", "The gap in r²SCAN+rVV10 is typically 20 to 30% too narrow, by our tests."], "caution": "Some of these results are doubtful; see the notes after them.", "values": {"filled_shells": {"Cd 4d": {"electrons_per_atom": 10.0, "centre_eV": -5.47, "lower_mark_eV": -6.4, "upper_mark_eV": -3.2}, "H 1s": {"electrons_per_atom": 0.4, "centre_eV": -7.05, "lower_mark_eV": -8.9, "upper_mark_eV": -4.0}, "P 3p": {"electrons_per_atom": 1.1, "centre_eV": -5.2, "lower_mark_eV": -7.6, "upper_mark_eV": -2.2}, "O 2p": {"electrons_per_atom": 5.0, "centre_eV": -3.09, "lower_mark_eV": -7.4, "upper_mark_eV": -0.6}}, "shares_within_0.3_eV_of_the_valence_band_top_percent": {"O 2p": 95, "Cd 4d": 4, "the rest": 1}, "shares_within_0.3_eV_of_the_conduction_band_bottom_percent": {"H 1s": 21, "O 2p": 4, "P 3p": 1, "the rest": 74}, "shares_of_the_highest_filled_state_percent": {"O 2p": 91, "Cd 4d": 7, "the rest": 1}, "shares_of_the_lowest_empty_state_percent": {"H 1s": 22, "O 2p": 3, "P 3p": 1, "the rest": 75}}, "structure": {"cell": {"a": 5.278, "b": 10.446, "c": 8.82, "beta": 125.3}, "sites": [["Cd", "2a", 0, 0, 0], ["H", "4e", 0.1315, 0.2272, 0.5193], ["H", "4e", 0.3702, 0.5792, 0.31], ["H", "4e", 0.3799, 0.0449, 0.7125], ["H", "4e", 0.4272, 0.6058, 0.0808], ["P", "4e", 0.0847, 0.7175, 0.8304], ["O", "4e", 0.043, 0.1765, 0.866], ["O", "4e", 0.1491, 0.6403, 0.3646], ["O", "4e", 0.1587, 0.1784, 0.6278], ["O", "4e", 0.3852, 0.6363, 0.9609], ["O", "4e", 0.5141, 0.0378, 0.2351]], "relaxed_in": "r²SCAN+rVV10", "starting_structure": "a calculated one from the Materials Project"}, "ground_state": {"method": "r²SCAN+rVV10", "program": "our DFT code", "energy_above_hull_meV_per_atom": 0, "magnetic_order": "none"}, "notes_on_the_results": {"notes": ["The rest of the states lies in shells that aren't named, such as most elements' outer s, or in no orbital, as between the atoms. At the conduction-band bottom it is so large that the named shells are a poor description. Most metals' empty p shells aren't projected on, so their neighbours' counts and shares take in part of that weight."]}, "run_times": {"this_property": ["Our DFT code, r²SCAN+rVV10 single point with density of states (42 atoms, 60 k-points, 528-point k-mesh for the density of states): 62 s on 16 vCPUs (AMD EPYC)."]}}